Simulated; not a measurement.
{"formula": "LaCu2AlS4", "space_group": "I222", "property": "Bader charges", "method": {"name": "r²SCAN, with Bader's analysis of the density", "program": "our DFT code", "known_error": "In our tests on over 100 crystals, our DFT code's and VASP's mean charges of an element differed by 0.01 e in the median, and by about 0.3 e at most, in perchlorates, where our DFT code's match a calculation with all the electrons."}, "notes": ["A Bader charge is not an oxidation state: in a salt it's usually smaller, and in an alloy it also counts how the atoms share the space.", "Our own script averages the atoms' charges, and gives any maximum of the density on a bond between two like atoms of a non-metal or metalloid to those atoms.", "The remaining notes are on the crystal's structure and ground state.", "r²SCAN puts Cu's and Ag's filled d levels too high, so such a compound's gap is typically 0.6 to 1.1 eV too narrow, and can close."], "structure": {"cell": {"a": 6.307, "b": 6.649, "c": 7.507}, "sites": [["La", "2a", 0, 0, 0], ["Cu", "4j", 0, 0.5, 0.1818], ["Al", "2c", 0, 0, 0.5], ["S", "8k", 0.2088, 0.1925, 0.3276]], "relaxed_in": "r²SCAN", "starting_structure": "a calculated one from the Alexandria database"}, "values": {"mean_charges_e": {"La": 1.97, "Cu": 0.46, "Al": 2.35, "S": -1.31}, "mean_basin_volumes_Å3": {"La": 21.1, "Cu": 14.2, "Al": 4.9, "S": 25.8}}, "ground_state": {"method": "r²SCAN", "program": "our DFT code", "energy_above_hull_meV_per_atom": 78, "magnetic_order": "none"}, "run_times": {"this_property": ["Our DFT code, r²SCAN single point with Bader charges (8 atoms, 256 k-points): 19 s on 4 vCPUs (AMD EPYC)."]}}